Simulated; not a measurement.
{"formula": "ScTiCu4Al2", "space_group": "P4/mmm", "property": "optical response and colour of a metal", "method": {"name": "r²SCAN", "program": "dft", "known_error": "In our tests on 21 metals, its reflectance near 633 nm missed the measured one by 4 percentage points in the median, but by 19 to 28 in copper, TiN and AuAl₂, and in an earlier test by 38 in VN."}, "notes": ["The spectrum is that of independent particles, without local fields or spin–orbit coupling. The free electrons' damping isn't calculated, but taken as 0.1 eV. The transitions between bands are smeared by 0.1 eV, and their lifetimes, which would smooth peaks and dips, are left out.", "A reflectance is a flat surface's at normal incidence, and the colour is that of its mirror reflection in daylight. They and ε are means over polarisations. The film is free-standing and has that mean ε, and the sunlight is AM1.5G. The sphere is far smaller than the wavelength, and a value for a range is a mean over photon energy. The dip is the lowest clear local minimum from 390 to 750 nm, and its place is only rough.", "r²SCAN puts the filled d bands of Cu too high, so any transitions from them begin too low, in a true metal by some tenths of an eV.", "The lowest plasmon is taken as the first energy at which ε₁ rises through zero with an ε₂ under 2, or under 5 if that zero is sharp. The strongest peak of energy loss can lie far higher. Over 8 eV ε₁ often grazes zero, so the plasmon can be many eV wide, and another zero could have counted. Its energy hasn't been tested against measurement."], "structure": {"cell": {"a": 4.294, "c": 6.054}, "sites": [["Sc", "1a", 0, 0, 0], ["Ti", "1d", 0.5, 0.5, 0.5], ["Cu", "4i", 0, 0.5, 0.2628], ["Al", "1b", 0, 0, 0.5], ["Al", "1c", 0.5, 0.5, 0]], "relaxed_in": "r²SCAN", "starting_structure": "a calculated one from the Open Quantum Materials Database"}, "values": {"unscreened_plasma_energy_of_free_electrons_eV": 4.33, "polarisation_of_plasmon_and_onset": "none, as they are those of the mean ε", "lowest_plasmon_eV": 14.95, "interband_onset_eV": null, "reflectance_percent": {"450 nm": 38, "550 nm": 39, "633 nm": 47, "650 nm": 49}, "permittivity_at_633_nm": {"ε1": -0.51, "ε2": 13}, "dip_in_reflectance": {"wavelength_nm": 510, "reflectance_percent": 37}, "interband_ε2": {"0.5 eV": 35, "0.75 eV": 22, "1 eV": 22, "1.25 eV": 26, "1.5 eV": 21, "2 eV": 12, "3 eV": 11, "5 eV": 13}, "plasmonic_quality_−ε1/ε2_at_633_nm": 0.04, "colour_CIELAB": {"L*": 70, "a*": 6, "b*": 2, "C*": 7}, "sunlight_absorbed_by_an_opaque_piece_percent": 49, "daylight_through_a_10_nm_film_percent": 39, "width_of_hyperbolic_range_eV": 0.0, "absorption_of_a_small_sphere_in_water_um2_per_um3": {"400 to 700 nm": 16, "700 to 1350 nm": 6.5}, "mean_interband_ε2_from_800_to_2500_nm": 24}, "ground_state": {"method": "r²SCAN", "program": "dft", "energy_above_hull_meV_per_atom": 0, "magnetic_order": "none"}, "notes_on_the_results": {"notes": ["The mean ε₁ first rises through zero at 0.94 eV, but with an ε₂ of 22 that is too damped to count as a plasmon. The lowest zero that is sharp, or has little loss, is the plasmon at 14.95 eV.", "Up to 8 eV, the mean ε₂ of the transitions between bands has local peaks of 27 at 1.2 eV and 16 at 3.6 eV. It is already over 1 at 0.3 eV, the lowest energy that is looked at, so no onset is given. A clear window, in which it stays under 1 just above the plasmon, is looked for only where the plasmon lies under 5 eV.", "The absorption of a small sphere of it in water has no strong, clear peak between 0.5 and 5 eV, but rises to 41 μm² per μm³ by 5 eV. The sphere's plasmon needs ε₁ near −3.5 and a small ε₂.", "From 1.10 eV to 1.32 eV, ε₁ is negative for one polarisation and positive for another, and that is the widest of several such stretches. But to count as hyperbolic it has to be larger in size than ε₂ in both, and no such range is 0.05 eV wide. Within that stretch it comes nearest at 1.22 eV, where ε is 3.0 + 29i across c and −2.4 + 25i along c."]}, "run_times": {"this_property": ["r²SCAN single point with independent-particle optics (8 atoms, 490 k-points, 245-point k-mesh for the optics, 100 bands, k·p interpolation between the k-points): 45 s on 4 vCPUs (AMD EPYC)."]}}